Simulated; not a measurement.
{"formula": "Ti2VAu", "space_group": "Ama2", "property": "Bader charges", "method": {"name": "r²SCAN, with Bader's analysis of the density", "program": "our DFT code", "known_error": "In our tests on over 100 crystals, our DFT code's and VASP's mean charges of an element differed by 0.01 e in the median, and by about 0.3 e at most, in perchlorates, where our DFT code's match a calculation with all the electrons."}, "notes": ["Sites are numbered by element in the order of the structure's list, and are given only where an element's atoms differ by 0.05 e or more.", "A Bader charge is not an oxidation state: in a salt it's usually smaller, and in an alloy it also counts how the atoms share the space.", "Our own script averages the atoms' charges, and gives any maximum of the density on a bond between two like atoms of a non-metal or metalloid to those atoms.", "Electrons between the atoms, as in an electride, count as an atom's unless the density has a maximum there.", "The values leave out spin–orbit coupling.", "The remaining notes are on the crystal's structure and ground state.", "r²SCAN can give a metal moments that are too large, or that the real one lacks, and can choose the wrong order."], "values": {"mean_charges_e": {"Ti": 1.0, "V": 0.32, "Au": -2.31}, "charges_of_unlike_sites_e": {"Ti1": 0.93, "Ti2": 1.07}, "mean_basin_volumes_Å3": {"Ti": 11.8, "V": 14.2, "Au": 26.0}}, "structure": {"cell": {"a": 5.013, "b": 7.155, "c": 7.099}, "sites": [["Ti", "4a", 0, 0, 0], ["Ti", "4b", 0.25, 0.1277, 0.3902], ["V", "4b", 0.25, 0.3786, 0.1399], ["Au", "4b", 0.25, 0.2581, 0.7598]], "relaxed_in": "r²SCAN", "starting_structure": "a calculated one from the Open Quantum Materials Database"}, "ground_state": {"method": "r²SCAN", "program": "our DFT code", "energy_above_hull_meV_per_atom": 0, "magnetic_order": "antiferromagnetic"}, "run_times": {"this_property": ["Our DFT code, r²SCAN single point with Bader charges (16 atoms, 350 k-points, spin-polarised): 79 s on 16 vCPUs (AMD EPYC)."]}}